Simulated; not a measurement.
{"formula": "CaSn(SO4)3", "space_group": "R3c", "property": "dielectric response", "method": {"name": "r²SCAN perturbation theory, at 0 K", "program": "dft", "known_error": "In our tests against measurements, in r²SCAN, electronic permittivities of main-group and closed-shell compounds were typically 4% too high (65 crystals), and static ones under 20 were 4% off (85, mostly measured at room temperature)."}, "notes": ["The indices and the reflectance, at normal incidence, hold well below the gap and above the vibrations, and the polarisability is by Clausius and Mossotti's relation.", "Tensors have x along a and y in the plane of a and b, and a Born tensor is that of the atom at its site's listed position, with a row for each direction of the field. An element's sites are numbered in the structure's order.", "The listed frequencies are harmonic, at Γ and transverse, with each degenerate set given once. Stability away from Γ wasn't calculated.", "The static permittivity is for a cell that keeps its shape, so it leaves out any part from a piezoelectric strain.", "The values leave out spin–orbit coupling.", "The remaining notes are on the crystal's structure and ground state.", "The gap in r²SCAN is typically 20 to 30% too narrow, by our tests."], "caution": "Some of these results are doubtful; see the notes after them.", "values": {"static_permittivity": 5.99, "electronic_permittivity": 2.39, "ionic_permittivity": 3.59, "refractive_index": 1.55, "principal_refractive_indices": [1.547, 1.547, 1.548], "birefringence": 0.0, "reflectance_below_the_gap": 0.046, "electronic_polarisability_Å3_per_formula_unit": 19.6, "static_permittivity_tensor": [[6.12, 0, 0], [0, 6.12, 0], [0, 0, 5.72]], "electronic_permittivity_tensor": [[2.39, 0, 0], [0, 2.39, 0], [0, 0, 2.4]], "born_charges_e": [{"site": "Ca", "mean": 2.66, "tensor": [[2.72, -0.02, 0], [0.02, 2.72, 0], [0, 0, 2.52]]}, {"site": "Sn", "mean": 4.52, "tensor": [[4.45, -0.46, 0], [0.46, 4.45, 0], [0, 0, 4.66]]}, {"site": "S", "mean": 3.81, "tensor": [[3.44, 0.19, -0.1], [-0.06, 4.22, 0.67], [-0.32, 0.61, 3.76]]}, {"site": "O1", "mean": -1.72, "tensor": [[-1.21, 0.64, 0.3], [0.9, -2.63, -0.83], [0.56, -1.03, -1.33]]}, {"site": "O2", "mean": -1.42, "tensor": [[-1.04, -0.35, -0.23], [-0.37, -2.16, -0.46], [-0.32, -0.58, -1.06]]}, {"site": "O3", "mean": -1.37, "tensor": [[-0.86, -0.09, 0.1], [-0.08, -1.58, 0.64], [0.12, 0.56, -1.67]]}, {"site": "O4", "mean": -1.69, "tensor": [[-1.24, -0.42, -0.56], [-0.62, -1.73, -1.09], [-0.68, -0.86, -2.09]]}], "infrared_active_frequencies_cm-1": [28, 59, 87, 97, 98, 107, 122, 127, 129, 138, 146, 147, 154, 170, 178, 212, 251, 254, 255, 337, 389, 391, 400, 415, 426, 464, 465, 468, 565, 571, 575, 591, 608, 608, 651, 662, 672, 910, 966, 968, 1023, 1029, 1063, 1173, 1183, 1241, 1259, 1278, 1282], "permittivity_that_each_adds": [0.36, 0.0, 0.0, 0.03, 0.04, 0.0, 0.02, 0.01, 0.06, 0.0, 0.18, 0.44, 0.19, 0.31, 0.03, 0.05, 0.41, 0.26, 0.27, 0.0, 0.09, 0.07, 0.09, 0.0, 0.01, 0.0, 0.0, 0.0, 0.0, 0.01, 0.02, 0.0, 0.01, 0.0, 0.01, 0.01, 0.02, 0.0, 0.18, 0.14, 0.06, 0.01, 0.01, 0.01, 0.06, 0.0, 0.01, 0.04, 0.04], "other_optical_frequencies_cm-1": [46, 106, 141, 162, 184, 209, 261, 366, 420, 472, 579, 611, 670, 1022, 1150, 1181, 1351], "highest_polar_longitudinal_frequency_cm-1": 1325}, "structure": {"cell": {"a": 8.771, "c": 23.347}, "sites": [["Ca", "6a", 0, 0, -0.0019], ["Sn", "6a", 0, 0, 0.2083], ["S", "18b", 0.0803, 0.3644, 0.2786], ["O", "18b", 0.101, 0.2096, 0.2628], ["O", "18b", 0.0703, 0.4294, 0.6322], ["O", "18b", 0.1308, 0.4866, 0.2315], ["O", "18b", 0.2111, 0.4408, 0.3277]], "relaxed_in": "r²SCAN", "starting_structure": "a calculated one from the Materials Project"}, "ground_state": {"method": "r²SCAN", "program": "dft", "energy_above_hull_meV_per_atom": 0, "magnetic_order": "none"}, "notes_on_the_results": {"notes": ["Of the 3.59 that the ions add to the mean permittivity, 0.44 comes from the vibration at 147 cm⁻¹ (kinetic energy 80% O and 11% Sn), 0.41 from that at 251 cm⁻¹ (74% Ca and 17% O) and 0.36 from that at 28 cm⁻¹ (97% O). The polar vibrations' mean frequency, weighted by what each adds and taken over inverse squares, is 82 cm⁻¹.", "The lowest optical vibration's kinetic energy is 97% O, and the highest one's 57% O and 43% S.", "The lowest vibration at Γ, at 28 cm⁻¹, is too near zero to tell whether the crystal would distort.", "The remaining notes are on the crystal's structure and ground state.", "The crystal's relaxation moved far from the starting structure."]}, "run_times": {"this_property": ["r²SCAN DFPT Γ-point phonons, permittivity and Born charges with their ground state (34 atoms, 25 k-points, further k-points of its own for the field's response): 83 s on 16 vCPUs (AMD EPYC)."]}}